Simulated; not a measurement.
{"formula": "K5Nb(CN)8", "space_group": "I-4", "property": "Pockels effect", "method": {"name": "r²SCAN perturbation theory for χ⁽²⁾, the Raman tensors, the Born charges and the vibrations at Γ, in a clamped cell at 0 K and at low optical frequency", "program": "The DFT code, with our own scripts for combining those by Veithen, Gonze and Ghosez's formula", "known_error": "In our tests of χ⁽²⁾, from which the electrons' part follows, on 17 crystals with gaps over 1.5 eV in r²SCAN, a main entry was typically 15% from the one measured with infrared light and at worst 3 times it, in NaNO₂, and small entries were far rougher."}, "notes": ["The electrons' response keeps r²SCAN's own gap, which is about 2.0 eV on its k-mesh, though a mesh can miss the band edges. The electrons' part of r doesn't rest on the vibrations, and is given for its own best directions.", "The CN groups are held in one orientation here. In a real crystal such groups often turn or are disordered, which can average their share of the effect away.", "The remaining notes are on the crystal's structure and ground state.", "The gap in r²SCAN is typically 20 to 30% too narrow, by our tests."], "structure": {"cell": {"a": 9.197, "c": 9.091}, "sites": [["K", "2a", 0, 0, 0], ["K", "8g", 0.1283, 0.2313, 0.6447], ["Nb", "2c", 0, 0.5, 0.25], ["C", "8g", 0.0341, 0.364, 0.0465], ["C", "8g", 0.0651, 0.274, 0.3077], ["N", "8g", 0.0471, 0.2963, 0.9387], ["N", "8g", 0.1006, 0.1536, 0.3303]], "relaxed_in": "r²SCAN", "starting_structure": "a measured one from the Crystallography Open Database"}, "values": {"largest_r_pm_per_V": null, "largest_n3r_pm_per_V": null, "largest_n3r_over_the_permittivity_along_the_field_pm_per_V": null, "largest_electrons_part_pm_per_V": 0.35, "refractive_indices_for_light_polarised": {"across c": 1.71, "along c": 1.669}}, "ground_state": {"method": "r²SCAN", "program": "dft", "energy_above_hull_meV_per_atom": 141, "magnetic_order": "none"}, "notes_on_the_results": {"notes": ["No r is given. A polar vibration, at 10i cm⁻¹, is too near zero to tell whether the crystal would distort, since for such a vibration a real frequency under 22 cm⁻¹ can't be told from an imaginary one. That vibration's kinetic energy is 90% K."]}, "run_times": {"this_property": ["r²SCAN DFPT Raman tensors and χ⁽²⁾ with their ground state (22 atoms, 3×3×3 k-mesh, further k-points of its own for the field's response): 2.0 min on 16 vCPUs (Intel Xeon).", "r²SCAN DFPT Γ-point phonons, permittivity and Born charges with their ground state (22 atoms, 45 k-points, further k-points of its own for the field's response): 70 s on 16 vCPUs (Intel Xeon).", "Together these used 51 vCPU-minutes."]}}